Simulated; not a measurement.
{"material": "amorphous Al₆₂La₂₉Si₉ oxide", "family": "amorphous high-κ oxides", "design": {"base": "Al", "second": "Si", "second_percent": 9, "third": "La", "third_percent": 29, "fourth": null, "fourth_percent": 0, "nitrogen": 0}, "nominal_atomic_percent": {"Al": 24.36, "La": 11.39, "O": 60.71, "Si": 3.54}, "method": "One cell of this glass, which learned potentials quenched from the melt and DFT then relaxed. One cell's values scatter about the glass's. Springs kept the hot anions from pairing. So fast a quench leaves more disorder than a real glass has, and the composition may really crystallise or unmix. VASP then calculated the cells in r²SCAN+rVV10 at one k-point, without spin. A cell counts as relaxed if no force is over 0.15 eV/Å. A learned potential proposes how the ions follow a strain or a field, and directions in which it slides are pinned. That can leave one cell's modulus a fifth too high. The moduli are Voigt's averages, an upper bound. Neighbours are counted within 1.32 times the cation's usual distance to its three nearest anions, and their means are over the cations. The mean bond length averages each kind of bond's median. The formation energy is from the elements' crystals and molecules, whose runs had their own cutoff and k-meshes, with no correction. The electrons' responses are plain r²SCAN's. The spectrum is of independent electrons on a finer mesh, with the empty bands raised by HSE06's shift. Tauc's line is fitted where α is 30,000 to 200,000 per cm, and no gap is given where it ends well below the cells' lowest transitions. The index is at 633 nm, from ε∞ in a finite field, with that spectrum's dispersion.", "check_against_measurements": {"summary": "Against measurements on dense films and bulk glasses of oxides and oxynitrides, this method's mean error, and its root-mean-square error in a change, were: density 1% low and 5% (45 cases); Young's modulus 18% low and 21% (29 cases); index 1% high and 3% (34 cases); dielectric constant κ 3% low and 37% (76 cases); Tauc gap 13% low and 23% (31 cases, and 1 with no value). Over amorphous materials of all sorts, they were 1% high and 2% for 50 bond lengths, and 1% high and 13% for 53 coordination numbers. No formation energy or thermal conductivity was compared.", "properties": {"density": {"bar": "met", "least_change_taken_as_resolved": "12%"}, "Young's modulus": {"bar": "missed, with an error in a change of 21% (23% among films), against a bar of 11% and 64% for predicting no change", "least_change_taken_as_resolved": "26%"}, "refractive index": {"bar": "missed, with an error in a change of 4.1% among films, against a bar of 3.5% and 19% for predicting no change", "least_change_taken_as_resolved": "7%"}, "dielectric constant κ": {"bar": "missed, with an error in a change of 37% (45% among films), against a bar of 15% and 90% for predicting no change", "least_change_taken_as_resolved": "57%"}, "Tauc gap": {"bar": "missed, with an error in a change of 23%, against a bar of 9% and 39% for predicting no change", "least_change_taken_as_resolved": "26%"}, "mean bond length": {"bar": "missed, with an error in a change of 2.7% among films, against a bar of 2% and 22% for predicting no change", "least_change_taken_as_resolved": "4%"}, "mean coordination number": {"bar": "missed, with an error in a change of 13% (15% among films), against a bar of 10% and 69% for predicting no change", "least_change_taken_as_resolved": "17%"}}}, "atoms_in_the_cell": {"Al": 25, "La": 11, "O": 62, "Si": 4}, "density_g_per_cm3": 4.198, "youngs_modulus_gpa": 108.337, "mean_coordination": 5.1, "mean_bond_length_angstrom": 2.068, "formation_energy_ev_per_atom": -3.368, "static_dielectric_constant": 12.708, "refractive_index": 1.78, "tauc_gap_ev": 6.192, "bulk_modulus_gpa": 95.327, "shear_modulus_gpa": 41.332, "electronic_dielectric_constant": 3.111, "hse06_gap_between_levels_at_gamma_ev": 5.639, "failures": [], "structure_from_the_learned_potential": {"cubic_cell_side_angstrom": 10.942, "positions_angstrom": {"Al": [[3.842, 7.26, 2.786], [9.193, 8.055, 2.296], [4.898, 0.887, 2.835], [4.712, 3.087, 8.318], [0.251, 7.772, 4.109], [8.986, 1.29, 0.319], [2.384, 10.027, 3.557], [8.236, 6.406, 4.625], [6.581, 7.702, 0.571], [8.5, 10.921, 7.246], [5.752, 0.498, 8.389], [3.345, 9.822, 9.09], [10.558, 10.762, 2.7], [2.898, 5.491, 8.163], [6.176, 2.195, 0.269], [7.413, 10.671, 2.142], [8.267, 4.929, 7.18], [9.583, 2.534, 8.578], [4.657, 9.433, 1.07], [7.253, 10.167, 10.104], [6.877, 4.132, 2.763], [1.048, 6.716, 9.914], [9.569, 2.77, 2.745], [1.687, 2.936, 9.035], [1.18, 8.646, 1.388]], "La": [[8.703, 4.982, 10.739], [3.117, 1.067, 6.263], [5.202, 5.579, 5.668], [2.33, 1.406, 0.967], [9.182, 7.961, 6.944], [0.9, 5.038, 1.978], [4.216, 4.776, 0.324], [0.264, 10.26, 9.561], [5.531, 9.068, 5.79], [0.756, 4.634, 5.817], [7.164, 1.903, 5.376]], "O": [[1.542, 4.373, 8.007], [3.166, 4.008, 5.119], [5.555, 1.874, 7.299], [2.78, 3.313, 2.506], [8.938, 10.671, 10.454], [6.672, 3.887, 1.043], [6.998, 4.149, 6.315], [1.22, 8.291, 10.648], [4.262, 9.175, 10.386], [7.603, 10.529, 5.797], [8.754, 1.687, 7.275], [6.543, 9.671, 0.916], [2.191, 3.34, 10.689], [5.383, 3.15, 9.898], [4.43, 4.739, 7.833], [9.881, 9.967, 7.644], [3.81, 10.567, 2.209], [9.285, 5.673, 5.899], [7.179, 10.395, 8.286], [6.317, 0.087, 3.439], [0.238, 1.906, 8.995], [8.122, 7.241, 1.228], [0.604, 9.52, 3.748], [1.645, 0.868, 3.522], [0.112, 3.187, 3.734], [0.487, 8.031, 5.928], [0.714, 10.347, 1.294], [4.818, 1.856, 1.385], [7.505, 1.255, 1.256], [2.376, 0.121, 9.904], [0.981, 2.027, 5.871], [5.217, 4.112, 3.49], [9.609, 4.183, 1.716], [3.414, 10.079, 4.971], [4.494, 7.368, 4.395], [7.173, 7.344, 5.674], [7.143, 8.366, 9.814], [0.867, 6.114, 4.086], [0.36, 7.24, 8.317], [8.731, 2.567, 10.136], [2.105, 9.134, 7.936], [2.569, 8.495, 2.499], [10.914, 5.698, 10.789], [7.751, 6.278, 8.315], [2.716, 6.122, 9.762], [3.126, 5.921, 1.968], [6.02, 6.341, 10.349], [2.527, 6.644, 6.869], [10.888, 7.614, 2.097], [6.113, 0.682, 10.093], [7.964, 2.9, 3.473], [7.31, 5.625, 3.473], [3.138, 2.285, 8.251], [4.329, 1.845, 4.206], [9.343, 7.665, 4.056], [9.448, 4.217, 8.209], [5.132, 7.808, 1.663], [10.161, 1.447, 1.629], [8.975, 9.85, 2.381], [5.436, 7.517, 7.774], [4.417, 10.462, 7.816], [10.045, 0.926, 4.088]], "Si": [[1.459, 7.827, 7.212], [6.444, 7.113, 8.936], [0.503, 1.708, 4.382], [3.779, 3.38, 3.759]]}}, "structure_relaxed_by_dft": {"cubic_cell_side_angstrom": 10.936, "positions_angstrom": {"Al": [[3.852, 7.224, 2.774], [9.203, 8.034, 2.282], [4.876, 0.82, 2.903], [4.667, 3.082, 8.339], [0.286, 7.743, 4.056], [8.973, 1.316, 0.331], [2.388, 10.006, 3.543], [8.232, 6.376, 4.583], [6.603, 7.722, 0.548], [8.493, 0.004, 7.248], [5.735, 0.513, 8.409], [3.342, 9.807, 9.074], [10.554, 10.75, 2.68], [2.868, 5.498, 8.161], [6.137, 2.179, 0.318], [7.411, 10.648, 2.155], [8.287, 4.969, 7.169], [9.543, 2.554, 8.589], [4.645, 9.406, 1.061], [7.254, 10.189, 10.106], [6.86, 4.117, 2.776], [0.996, 6.731, 9.874], [9.567, 2.753, 2.758], [1.643, 2.956, 9.059], [1.191, 8.642, 1.372]], "La": [[8.688, 4.994, 10.742], [3.065, 1.031, 6.293], [5.163, 5.596, 5.712], [2.386, 1.42, 0.97], [9.202, 8.022, 6.801], [0.933, 4.981, 1.935], [4.268, 4.886, 0.236], [0.254, 10.271, 9.559], [5.548, 9.096, 5.731], [0.755, 4.635, 5.804], [7.127, 1.942, 5.398]], "O": [[1.507, 4.391, 8.022], [3.18, 3.977, 5.19], [5.524, 1.888, 7.319], [2.78, 3.27, 2.585], [8.936, 10.693, 10.454], [6.624, 3.871, 1.06], [6.993, 4.189, 6.324], [1.17, 8.298, 10.623], [4.245, 9.138, 10.373], [7.602, 10.514, 5.808], [8.731, 1.717, 7.268], [6.535, 9.656, 0.923], [2.156, 3.368, 10.715], [5.307, 3.111, 9.939], [4.416, 4.753, 7.907], [9.874, 9.982, 7.638], [3.795, 10.515, 2.219], [9.295, 5.657, 5.855], [7.181, 10.445, 8.3], [6.304, 0.005, 3.465], [0.198, 1.918, 9.038], [8.147, 7.246, 1.18], [0.614, 9.505, 3.717], [1.668, 0.859, 3.558], [0.116, 3.177, 3.745], [0.528, 8.037, 5.869], [0.753, 10.354, 1.296], [4.82, 1.797, 1.461], [7.496, 1.244, 1.279], [2.377, 0.125, 9.873], [0.945, 2.005, 5.902], [5.253, 4.071, 3.597], [9.616, 4.143, 1.698], [3.435, 10.071, 4.955], [4.503, 7.358, 4.378], [7.173, 7.338, 5.615], [7.134, 8.404, 9.79], [0.906, 6.087, 4.054], [0.352, 7.254, 8.262], [8.667, 2.581, 10.134], [2.112, 9.147, 7.898], [2.57, 8.447, 2.492], [10.886, 5.702, 10.77], [7.801, 6.347, 8.263], [2.676, 6.167, 9.742], [3.171, 5.859, 1.969], [6.082, 6.344, 10.297], [2.541, 6.641, 6.853], [10.903, 7.601, 2.09], [6.074, 0.672, 10.125], [7.965, 2.9, 3.493], [7.338, 5.638, 3.38], [3.089, 2.301, 8.257], [4.35, 1.803, 4.273], [9.363, 7.641, 4.043], [9.438, 4.237, 8.215], [5.132, 7.766, 1.625], [10.16, 1.439, 1.629], [8.976, 9.827, 2.372], [5.45, 7.52, 7.735], [4.422, 10.456, 7.812], [10.045, 0.915, 4.074]], "Si": [[1.471, 7.836, 7.176], [6.484, 7.15, 8.89], [0.507, 1.693, 4.392], [3.797, 3.343, 3.824]]}}, "run_times": ["melt and quench on the learned potential PET-MAD-S 1.6 (with VASP's single points, to correct its pressure), 6 runs (99 to 102 atoms): 2,746 to 3,634 s each on 4 vCPUs (Intel Xeon).", "r²SCAN+rVV10 relaxation in VASP, 6 runs (99 to 102 atoms): 282 to 588 s each on 16 vCPUs (AMD EPYC, Intel Xeon).", "r²SCAN response to a field in VASP, 4 runs (99 to 102 atoms): 1,037 to 2,298 s each on 16 vCPUs (AMD EPYC, Intel Xeon).", "r²SCAN+rVV10 force constants in VASP, 4 runs (99 to 102 atoms): 619 to 1,328 s each on 16 vCPUs (AMD EPYC).", "r²SCAN+rVV10 elastic constants in VASP, 6 runs (99 to 102 atoms): 904 to 1,591 s each on 16 vCPUs (Intel Xeon).", "HSE06 levels in VASP, 4 runs (99 to 102 atoms): 172 to 299 s each on 16 vCPUs (AMD EPYC, Intel Xeon).", "r²SCAN optical spectrum in VASP, 4 runs (99 to 102 atoms): 568 to 1,192 s each on 16 vCPUs (AMD EPYC, Intel Xeon)."]}